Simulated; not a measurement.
{"formula": "RbMnScF6", "space_group": "P312", "property": "effective masses", "method": {"name": "r²SCAN+U without spin–orbit coupling or phonons, as the bare bands' conductivity masses, averaged over each edge's carriers at 300 K", "program": "The DFT code and BoltzTraP2 26.3.1"}, "notes": ["A carrier's mass is the harmonic mean over directions.", "The distance to the next band is the least at one k-point, among the states within 0.1 eV of the edge.", "A density-of-states mass is that of one band with both spins which would hold as many carriers.", "The moments are held in their order, which a real crystal may have lost at 300 K. Another order, even of nearly the same energy, can halve or double a heavy mass.", "Values are capped at 50 mₑ. A heavier mass is only rough, and the interpolation's noise can make it far too light.", "These masses can depend strongly on the U, and with the same U two codes differed by a quarter in one of our tests. Real carriers in such a crystal may hop as small polarons, which are left out.", "Coordinates of k are in the reciprocal axes of the conventional cell.", "The remaining notes are on the crystal's structure and ground state.", "In our tests on five chlorides and bromides, the gap in r²SCAN with a U was up to 1.5 eV too narrow. We have tested no fluoride, whose gap may be several eV too narrow.", "r²SCAN+U can choose the wrong magnetic order, or give one to a crystal that really has none."], "caution": "Some of these results are doubtful; see the notes after them.", "structure": {"cell": {"a": 5.619, "c": 5.906}, "sites": [["Rb", "1a", 0, 0, 0], ["Mn", "1d", "1/3", "2/3", 0.5], ["Sc", "1f", "2/3", "1/3", 0.5], ["F", "6l", 0.3916, 0.0134, 0.6897]], "relaxed_in": "r²SCAN+U (U = 1.7 eV on Mn)", "starting_structure": "a calculated one from the Alexandria database"}, "values": {"electron_mass_mₑ": 0.69, "electron_masses_by_direction_mₑ": {"in the ab plane": 0.66, "along c": 0.78}, "electron_density_of_states_mass_mₑ": 0.43, "effective_density_of_conduction_states_at_300_K_per_cm3": 7e+18, "conduction_bottom_at": "Γ", "distance_to_the_next_conduction_band_of_its_spin_eV": 0.42, "distance_to_the_conduction_bottom_of_the_other_spin_eV": 0.36, "hole_mass_mₑ": 32, "hole_masses_by_direction_mₑ": {"in the ab plane": 22, "along c": "over 50"}, "hole_density_of_states_mass_mₑ": 18, "effective_density_of_valence_states_at_300_K_per_cm3": 1.9e+21, "valence_top_at": "near k = (0, 0, 0.2)", "distance_to_the_next_valence_band_of_its_spin_eV": 0.0, "distance_to_the_valence_top_of_the_other_spin_eV": 2.95}, "ground_state": {"method": "r²SCAN+U", "program": "dft", "energy_above_hull_meV_per_atom": 40, "magnetic_order": "ferromagnetic", "kind_of_order_is_decided_in_this_method": false}, "notes_on_the_results": {"notes": ["The valence band comes within 0.02 eV of its top at Γ too.", "Holes, whose edge lies at a point near k = (0, 0, 0.2): 22.4 mₑ in the ab plane and 240 along c, with a harmonic mean of 32.2. Their band comes within 0.02 eV of that edge at Γ, where the gap counts as direct. Their density-of-states mass, that of one band with both spins which would hold as many carriers as all their valleys do, is 18.0 mₑ. At the edge's own wavevector, the next band of its spin lies 0.01 eV lower. Among the states within 0.1 eV of the edge, that vertical distance falls to zero. The other spin's edge lies about 2.95 eV lower.", "The remaining notes are on the crystal's structure and ground state.", "The magnetic order is undecided, since the lowest states are too close to rank with confidence.", "The gap depends on the order: in r²SCAN+U and on the same k-points, another state, with opposed spins and no net moment, has a gap that is 0.15 eV wider."], "on_the_method": {"known_error": "We have no test on magnets or on bands as narrow as its holes', whose masses depend strongly on the functional and the U, and whose real carriers often hop as small polarons."}}, "run_times": {"this_property": ["r²SCAN+U single point with band energies, 5 runs (9 atoms, 392 k-points, spin-polarised): from 17 s (bands at 37 k-points) to 38 s (bands at 320 k-points) on 16 vCPUs, summing to 2.1 min.", "r²SCAN+U single point with band energies (9 atoms, 392 k-points, bands at 1 k-point, spin-polarised): 24 s on 4 vCPUs (Intel Xeon).", "BoltzTraP2, band interpolation and Boltzmann transport (9 atoms, 6 bands, 118 irreducible k-points): 6 s on 4 vCPUs (Intel Xeon).", "Together these used 36 vCPU-minutes."]}}